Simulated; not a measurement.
{"formula": "MgFe2SnO6", "space_group": "R3", "property": "magnetocrystalline anisotropy and orbital moments", "method": {"name": "r²SCAN with spin–orbit coupling, in the projected form, by second variation, without the spins' canting", "program": "dft", "known_error": "On insulators with first-row d³ or high-spin d⁵ ions in our tests, it missed the measured anisotropy by up to 0.35 meV per magnetic atom. On eight of those in the DFT code, second variation missed by up to 0.13 meV, which was half of that crystal's measured value, and gave the wrong sign for one with a tiny anisotropy. r²SCAN has no unique form for spins that can tilt. On 60 random magnets with small cells, in the DFT code but with older PAW data and coarser k-meshes, the spin–orbit part in its multicollinear form, which we trust less, differed from the projected form's by a median of 21%, and had the other sign for 6."}, "notes": ["The anisotropy is for 0 K, and includes the dipolar energy. We haven't tested the orbital moments against measurements.", "The remaining notes are on the crystal's structure and ground state.", "In our tests on oxides, the gap in r²SCAN with a U missed measured ones by 0.5 eV on average, and was about as often too wide as too narrow.", "r²SCAN+U can choose the wrong magnetic order, or give one to a crystal that really has none."], "caution": "Some of these results are doubtful; see the notes after them.", "values": {"anisotropy_constant_MJ_per_m3": -0.074, "anisotropy_energy_meV_per_magnetic_atom": -0.025, "easy_plane_at_right_angles_to": "c", "direction_is_clear_of_the_known_error": false, "orbital_moments_μB": {"spins along c": {"Fe1": 0.017, "Fe2": 0.016}, "spins along a": {"Fe1": 0.016, "Fe2": 0.017}}}, "structure": {"cell": {"a": 5.162, "c": 13.922}, "sites": [["Mg", "3a", 0, 0, 0], ["Fe", "3a", 0, 0, 0.2113], ["Fe", "3a", 0, 0, 0.7095], ["Sn", "3a", 0, 0, 0.5016], ["O", "9b", 0.034, 0.3579, 0.7722], ["O", "9b", 0.0405, 0.6811, 0.2716]], "relaxed_in": "r²SCAN+U (U = 2.5 eV on Fe)", "starting_structure": "a calculated one from the Alexandria database"}, "ground_state": {"method": "r²SCAN+U", "program": "dft", "energy_above_hull_meV_per_atom": 36, "magnetic_order": "ferrimagnetic"}, "notes_on_the_results": {"notes": ["In the calculated order, spins are opposed in all of the Fe1–Fe2 pairs at 3.76 Å and in all at 3.79 Å. An element's sites are numbered as they come in the structure. The real crystal's pattern can be another.", "Spin–orbit coupling is added to the collinear state by second variation. In r²SCAN the spin moments within atomic spheres are Fe1 3.79, Fe2 −3.82, O1 −0.06, O2 0.06 μB. This calculation leaves out the U, so its moments and gap differ from the ground state's. Without spin–orbit coupling, and on a rough k-mesh, the gap is about 1.9 eV.", "The spins come out lying in the plane at right angles to c. Along c they cost 0.0246 meV per magnetic atom more, so K = −0.074 MJ/m³. K is less than semilocal functionals usually miss by in an insulator, so which direction is easier isn't settled.", "In meV per magnetic atom, the energy along a less that along c is made of −0.0059 from spin–orbit coupling in second variation and −0.0187 from the dipolar fields between the atoms (without a sample's shape). Half the change in each element's spin–orbit energy is Mg −0.0002, Fe −0.0042, Sn −0.0107, O +0.0083. That splits what two elements cause together equally between them, and would add up to the first part if second order were exact.", "Orbital moments are means over a site's atoms, projected on orthogonalised (Löwdin) atomic orbitals, in second variation, and positive where parallel to the atom's spin.", "The dipolar part is summed over the spin density of the run without spin–orbit coupling. It leaves out each atom's field on itself, taking an atom to be all the points that lie nearest to it. With touching spheres as the atoms, it would be −0.0143 meV per magnetic atom, in place of −0.0187.", "In its projected form, r²SCAN sees the spin density only along the direction that is being tested, so a tilt of the spins away from that direction has no exchange field. Symmetry lets the spins cant when they lie along some of these directions. The projected form leaves out the energy of that canting, which can exceed the whole anisotropy, and reverse its sign. Second variation in the multicollinear form, which includes canting but can also give an ion a false anisotropy, above all one of spin ½, would make the whole energy along a less that along c −0.076 meV per magnetic atom, in place of −0.025.", "The finest k-mesh has 784 points, with a smearing of 0.05 eV. The directions are compared by their free energies at that smearing. The PAW data and the cutoff, of 594 eV, are the defaults of the DFT code.", "The remaining notes are on the crystal's structure and ground state.", "Its opposed Fe moments are equal, as in an antiferromagnet, and it counts as ferrimagnetic only because no symmetry relates their sites."]}, "run_times": {"this_property": ["r²SCAN single point (10 atoms, 98 k-points, spin-polarised): 8 s on 4 vCPUs (Intel Xeon).", "NumPy and SciPy, dipolar sum over the spin density: 3 s on 4 vCPUs (Intel Xeon).", "r²SCAN single point with force-theorem magnetic anisotropy, continued from the converged state, 3 runs (10 atoms, 98 k-points, spin-polarised): from 19 s to 77 s (784-point k-mesh for the non-self-consistent bands) on 4 vCPUs (Intel Xeon), summing to 2.6 min.", "Together these used 11 vCPU-minutes."]}}